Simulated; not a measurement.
{"formula": "TlSmTe2", "space_group": "R-3m", "property": "dielectric response", "method": {"name": "r²SCAN perturbation theory for the field, and r²SCAN+rVV10 finite displacements for the vibrations, at 0 K", "program": "our DFT code", "known_error": "In our tests against measurements, in r²SCAN, electronic permittivities of main-group and closed-shell compounds were typically 4% too high (65 crystals), and static ones from 20 to 40 were 16% off (20, mostly measured at room temperature), but no tested crystal had 4f in the core without being an oxide."}, "notes": ["In our tests on crystals that have gaps under 1.5 eV and no Pb or Bi, the electronic permittivity was up to 40% off.", "The indices and the reflectance, at normal incidence, hold well below the gap and above the vibrations, and the polarisability is by Clausius and Mossotti's relation. A single permittivity is a mean over directions, and the single index and the reflectance follow from the mean electronic permittivity. The principal indices are listed lowest first, and the birefringence is their spread.", "Tensors have x along a and y in the plane of a and b, and a Born tensor is that of the atom at its site's listed position, with a row for each direction of the field.", "The listed frequencies are harmonic, at Γ and transverse, with each degenerate set given once. Stability away from Γ wasn't calculated.", "The values leave out spin–orbit coupling.", "The remaining notes are on the crystal's structure and ground state.", "Sm is calculated as trivalent, with its 4f electrons held in the core, so their moment and levels are left out. Its PAW file is pslibrary's, regenerated with an added f projector that was set by agreement with VASP.", "Sm's empty 4f level may really lie below the conduction band, and narrow the gap.", "Without spin–orbit coupling, a narrow gap in r²SCAN+rVV10 of a compound of Sb, Te, Hg or Tl can be too wide as well as too narrow.", "With spin–orbit coupling a gap in r²SCAN+rVV10 is usually too narrow, so it needn't be nearer the real one than the gap without.", "The ground state's values with spin–orbit coupling are our DFT code's without it, plus the changes that VASP finds in r²SCAN, since our DFT code can't add it with our PAW files that hold 4f electrons in the core."], "caution": "Some of these results are doubtful; see the notes after them.", "values": {"static_permittivity": 20.5, "electronic_permittivity": 9.12, "ionic_permittivity": 11.4, "refractive_index": 3.02, "principal_refractive_indices": [3.006, 3.006, 3.045], "birefringence": 0.039, "reflectance_below_the_gap": 0.252, "electronic_polarisability_Å3_per_formula_unit": 24.4, "static_permittivity_tensor": [[19.8, 0, 0], [0, 19.8, 0], [0, 0, 21.8]], "electronic_permittivity_tensor": [[9.04, 0, 0], [0, 9.04, 0], [0, 0, 9.27]], "born_charges_e": [{"site": "Tl", "mean": 2.26, "tensor": [[1.78, 0, 0], [0, 1.78, 0], [0, 0, 3.2]]}, {"site": "Sm", "mean": 3.83, "tensor": [[4.4, 0, 0], [0, 4.4, 0], [0, 0, 2.69]]}, {"site": "Te", "mean": -3.04, "tensor": [[-3.09, 0, 0], [0, -3.09, 0], [0, 0, -2.94]]}], "infrared_active_frequencies_cm-1": [45, 62, 105, 143], "permittivity_that_each_adds": [1.22, 3.51, 5.98, 0.67], "other_optical_frequencies_cm-1": [96, 117], "highest_polar_longitudinal_frequency_cm-1": 161}, "structure": {"cell": {"a": 4.476, "c": 24.247}, "sites": [["Tl", "3a", 0, 0, 0], ["Sm", "3b", 0, 0, 0.5], ["Te", "6c", 0, 0, 0.2401]], "relaxed_in": "r²SCAN+rVV10", "starting_structure": "a calculated one from the Materials Project"}, "ground_state": {"method": "r²SCAN+rVV10", "program": "our DFT code", "energy_above_hull_meV_per_atom": 0, "magnetic_order_without_4f_moments": "none"}, "notes_on_the_results": {"notes": ["The least direct gap is only 1.50 eV in r²SCAN+rVV10, whose gaps are usually too narrow, so the electronic permittivity and the figures that grow with it may be too large. In our tests r²SCAN's ε∞ was 7% above measurement in GaAs, but 29% in Cu₂O, whose band edge has d states.", "Of the 11.4 that the ions add to the mean permittivity, 5.98 comes from the vibration at 105 cm⁻¹ (kinetic energy 57% Sm and 42% Te), 3.51 from that at 62 cm⁻¹ (64% Tl and 31% Te) and 1.22 from that at 45 cm⁻¹ (66% Tl, 18% Sm and 16% Te). The polar vibrations' mean frequency, weighted by what each adds and taken over inverse squares, is 74 cm⁻¹.", "The lowest optical vibration's kinetic energy is 66% Tl, 18% Sm and 16% Te, and the highest one's 71% Sm and 27% Te.", "The structure's symmetry forbids piezoelectricity.", "The remaining notes are on the crystal's structure and ground state.", "The ground state's band edges weren't searched for again with spin–orbit coupling, so its gap with that may be too wide."]}, "run_times": {"this_property": ["Our DFT code, r²SCAN+rVV10 finite-difference Γ-point phonons with their ground state (4 atoms, 196 k-points): 53 s on 16 vCPUs (AMD EPYC).", "Our DFT code, r²SCAN DFPT permittivity and Born charges with their ground state (4 atoms, 196 k-points, 256-point k-mesh for the field's response in a reduced basis, 2,160-point k-mesh for the sum of the electric susceptibility): 2.7 min on 4 vCPUs (AMD EPYC).", "Together these used 25 vCPU-minutes."]}}